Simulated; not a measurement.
{"formula": "PrYbS3", "space_group": "Cmcm", "property": "dielectric response", "method": {"name": "PBEsol+U (U = 5.4 eV on Yb) perturbation theory, at 0 K", "program": "our DFT code", "known_error": "In our tests of PBEsol on magnetic insulators, nearly all with a U, the electronic permittivity was typically 17% above the measured one (17 crystals, whose mean errors ran from 5 to 40%), and the static one typically 15% off, mostly too high, and at worst by about 43% (19, many measured at room temperature)."}, "notes": ["HSE06, or a U, can also open a gap in a crystal that is really a metal, and an insulator's response then doesn't apply to it.", "The remaining notes are on the crystal's structure and ground state.", "Pr is calculated as trivalent, with its 4f electrons held in the core, so their moment and levels are left out. Its PAW file is pslibrary's, regenerated with an added f projector that was set by agreement with VASP.", "r²SCAN binds trivalent Yb too weakly, by about 0.6 eV for each Yb atom beyond its usual error, and divalent YbCl₂ by 0.4, in our tests against measurement. It also puts Yb's filled 4f levels too high, which narrows the gap of a compound of divalent Yb or closes it.", "The ground state's values with spin–orbit coupling are our DFT code's without it, plus the changes that VASP finds in r²SCAN, since our DFT code can't add it with our PAW files that hold 4f electrons in the core.", "r²SCAN can give a metal moments that are too large, or that the real one lacks, and can choose the wrong order."], "caution": "The crystal's structure or ground state is in some doubt; see the notes after the results.", "values": {"static_permittivity": null, "electronic_permittivity": null, "ionic_permittivity": null, "refractive_index": null, "principal_refractive_indices": null, "birefringence": null, "reflectance_below_the_gap": null, "electronic_polarisability_Å3_per_formula_unit": null, "static_permittivity_tensor": null, "electronic_permittivity_tensor": null, "born_charges_e": null, "infrared_active_frequencies_cm-1": null, "permittivity_that_each_adds": null, "other_optical_frequencies_cm-1": null, "highest_polar_longitudinal_frequency_cm-1": null}, "structure": {"cell": {"a": 3.918, "b": 12.61, "c": 9.549}, "sites": [["Pr", "4c", 0, 0.2531, 0.25], ["Yb", "4a", 0, 0, 0], ["S", "4c", 0, 0.915, 0.25], ["S", "8f", 0, 0.3574, 0.5644]], "relaxed_in": "r²SCAN", "starting_structure": "a calculated one from the Materials Project"}, "ground_state": {"method": "r²SCAN", "program": "our DFT code", "energy_above_hull_meV_per_atom": 16, "magnetic_order_without_the_4f_moments_of_Pr": "antiferromagnetic"}, "notes_on_the_results": {"notes": ["No permittivity is given. In r²SCAN the gap is under 0.3 eV, so the crystal was relaxed again in PBEsol+U, with a U of 5.4 eV on Yb. These results are for that crystal, and the structure that is given is the one from which it began. The new cell is 2.2% smaller. In PBEsol+U the crystal has no gap, so it screens a steady field completely.", "The crystal has no gap in r²SCAN, and a separate run found one of 1.54 eV in HSE06. The moments change markedly in HSE06: one on Yb is 0.97 μB and has turned over, against 0.72 μB in r²SCAN. That gap is without spin–orbit coupling, which could narrow or close it.", "The remaining notes are on the crystal's structure and ground state.", "With an open 4f shell on Yb, the crystal may really have a gap: in our tests r²SCAN left none in NaYbS₂, to which HSE06 gave 2.2 eV."]}, "run_times": {"this_property": ["Our DFT code, PBEsol+U single point, 3 runs: from 2.6 min to 4.8 min (both of those: 20 atoms, 20 k-points, spin-polarised) on 4 vCPUs (Intel Xeon), summing to 11 min.", "Our DFT code, PBEsol+U single point, 3 runs (20 atoms): from 46 s (240 k-points) to 2.0 min (20 k-points, spin-polarised) on 16 vCPUs (Intel Xeon), summing to 4.6 min.", "Our DFT code, PBEsol+U search for the lowest filling of the orbitals (20 atoms, 6 k-points, spin-polarised, light settings): 5.3 min on 16 vCPUs (Intel Xeon).", "Our DFT code, PBEsol+U relaxation, 2 runs (20 atoms, 80 k-points, spin-polarised): 8.1 min (8 steps) and 16 min (7 steps) on 16 vCPUs (Intel Xeon).", "Our DFT code, PBEsol+U single point with band energies (10 atoms, 416 k-points, bands at 318 k-points): 43 s on 16 vCPUs (Intel Xeon).", "Together these used 10 vCPU-hours."]}}